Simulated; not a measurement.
{"formula": "Au3Ge2Bi2", "space_group": "C2/m", "property": "optical response and colour of a metal", "method": {"name": "r²SCAN+rVV10", "program": "dft", "known_error": "In our tests on 21 metals, its reflectance near 633 nm missed the measured one by 4 percentage points in the median, but by 19 to 28 in copper, TiN and AuAl₂, and in an earlier test by 38 in VN."}, "notes": ["The spectrum is that of independent particles, without local fields or spin–orbit coupling. The free electrons' damping isn't calculated, but taken as 0.1 eV. The transitions between bands are smeared by 0.1 eV, and their lifetimes, which would smooth peaks and dips, are left out.", "A reflectance is a flat surface's at normal incidence, and the colour is that of its mirror reflection in daylight. They and ε are means over polarisations. The film is free-standing and has that mean ε, and the sunlight is AM1.5G. The sphere is far smaller than the wavelength, and a value for a range is a mean over photon energy.", "r²SCAN+rVV10 puts the filled d bands of Au too high, so any transitions from them begin too low, in a true metal by some tenths of an eV.", "The lowest plasmon is taken as the first energy at which ε₁ rises through zero with an ε₂ under 2, or under 5 if that zero is sharp. The strongest peak of energy loss can lie far higher. Over 8 eV ε₁ often grazes zero, so the plasmon can be many eV wide, and another zero could have counted. Its energy hasn't been tested against measurement."], "structure": {"cell": {"a": 10.987, "b": 4.291, "c": 7.207, "beta": 88.25}, "sites": [["Au", "2a", 0, 0, 0], ["Au", "4i", 0.2223, 0, 0.7638], ["Ge", "4i", 0.3637, 0, 0.0486], ["Bi", "4i", 0.1383, 0, 0.3881]], "relaxed_in": "r²SCAN+rVV10", "starting_structure": "a calculated one from the Alexandria database"}, "values": {"unscreened_plasma_energy_of_free_electrons_eV": 4.79, "least_unscreened_plasma_energy_over_polarisations_eV": 4.33, "polarisation_of_plasmon_and_onset": "in the direction in which the crystal conducts best", "lowest_plasmon_eV": 11.8, "interband_onset_eV": null, "reflectance_percent": {"450 nm": 61, "550 nm": 68, "633 nm": 71, "650 nm": 72}, "permittivity_at_633_nm": {"ε1": -16, "ε2": 24}, "interband_ε2": {"0.5 eV": 99, "0.75 eV": 66, "1 eV": 49, "1.25 eV": 43, "1.5 eV": 40, "2 eV": 23, "3 eV": 13, "5 eV": 5.5}, "plasmonic_quality_−ε1/ε2_at_633_nm": 0.67, "colour_CIELAB": {"L*": 86, "a*": 1, "b*": 5, "C*": 5}, "sunlight_absorbed_by_an_opaque_piece_percent": 30, "daylight_through_a_10_nm_film_percent": 20, "width_of_hyperbolic_range_eV": 0.0, "absorption_of_a_small_sphere_in_water_um2_per_um3": {"400 to 700 nm": 14, "700 to 1350 nm": 3.2}, "mean_interband_ε2_from_800_to_2500_nm": 56}, "ground_state": {"method": "r²SCAN+rVV10", "program": "dft", "energy_above_hull_meV_per_atom": 123, "magnetic_order": "none"}, "notes_on_the_results": {"notes": ["The free electrons' plasma energy is 4.79 eV (5.3 along b, 4.7 at 14° from a and 4.3 at 16° from c). The plasmon is given for light polarised in the direction in which the crystal conducts best. With the transitions between bands, the lowest plasmon lies at 11.80 eV, where that polarisation's ε₁ rises through zero and ε₂, with the free electrons' part, is 1.3.", "For light polarised in the direction in which the crystal conducts best, the ε₂ of the transitions between bands is already over 1 at 0.3 eV, the lowest energy that is looked at, so no onset is given. A clear window, in which it stays under 1 just above the plasmon, is looked for only where the plasmon lies under 5 eV.", "At 633 nm, depending on the polarisation, the reflectance runs from 69 to 73%, a contrast of 4 points.", "The absorption of a small sphere of it in water has no strong, clear peak between 0.5 and 5 eV, but rises to 102 μm² per μm³ by 5 eV. The sphere's plasmon needs ε₁ near −3.5 and a small ε₂."]}, "run_times": {"this_property": ["r²SCAN+rVV10 single point with independent-particle optics (7 atoms, 360 k-points, 107 bands, k·p interpolation between the k-points): 66 s on 16 vCPUs (Intel Xeon)."]}}